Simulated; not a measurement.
{"series": "Fe in conducting nitrides, on a non-metal's site", "what_changes": "the host", "about": "These values are gathered from the members' own records, and the series may have further members that aren't given here. A pair of members is compared in the methods that have both. The methods disagree on it if two put it in opposite orders, each by more than any stated margin, and it's otherwise too close to tell if one is within that margin. Signs are counted likewise. A percentage is null where the mean size is within the margin. Agreement between methods doesn't show that they're right.", "quantities": [{"quantity": "the solution energy from the guest's element, with the replaced atom going to its own pure element, in eV", "methods_and_checks": ["Calculated in the DFT code at 0 K, at r²SCAN's structures, which began from a learned potential's search. The other methods are single points. These solution energies haven't been checked against measurements."], "members": [{"member": "TiN (N site)", "r²SCAN": 7.28, "PBEsol": 6.6, "RPBE": 5.92, "optB86b-vdW": 6.5}, {"member": "Ti₂AlN (N site)", "r²SCAN": 8.08, "PBEsol": 7.46, "RPBE": 6.66, "optB86b-vdW": 7.33}, {"member": "Ti₂N (N site)", "r²SCAN": 6.78, "PBEsol": 6.39, "RPBE": 5.54, "optB86b-vdW": 6.25}, {"member": "ordered TiAlN₂ (N site)", "r²SCAN": 8.75, "PBEsol": 7.82, "RPBE": 7.11, "optB86b-vdW": 7.79}, {"member": "ordered Ti₂CN (C site)", "r²SCAN": 5.91, "PBEsol": 4.93, "RPBE": 5.05, "optB86b-vdW": 4.91}, {"member": "ordered Ti₂CN (N site)", "r²SCAN": 7.49, "PBEsol": 6.68, "RPBE": 6.01, "optB86b-vdW": 6.74}, {"member": "V₂N (N site)", "r²SCAN": 5.98, "PBEsol": 5.65, "RPBE": 4.81, "optB86b-vdW": 5.47}, {"member": "hexagonal VN (N site)", "r²SCAN": 8.57, "PBEsol": 7.99, "RPBE": 7.07, "optB86b-vdW": 7.81}, {"member": "ZrN (N site)", "r²SCAN": 6.5, "PBEsol": 6.16, "RPBE": 5.38, "optB86b-vdW": 6.03}, {"member": "Nb₄N₃ (N site)", "r²SCAN": 6.04, "PBEsol": 5.57, "RPBE": 4.85, "optB86b-vdW": 5.49}, {"member": "hexagonal NbN (N site)", "r²SCAN": 8.96, "PBEsol": 8.32, "RPBE": 7.57, "optB86b-vdW": 8.24}, {"member": "orthorhombic MoN (N site)", "note": "Its own record lists a doubt.", "r²SCAN": 5.75, "PBEsol": 4.96, "RPBE": 4.3, "optB86b-vdW": 4.91}, {"member": "tetragonal Mo₂N (N site)", "note": "Its own record lists a doubt.", "r²SCAN": 4.83, "PBEsol": 4.55, "RPBE": 3.68, "optB86b-vdW": 4.38}, {"member": "HfN (N site)", "r²SCAN": 6.46, "PBEsol": 6.23, "RPBE": 5.32, "optB86b-vdW": 6.05}, {"member": "Ta₂N (N site)", "r²SCAN": 6.64, "PBEsol": 6.26, "RPBE": 5.45, "optB86b-vdW": 6.1}, {"member": "Ta₄N₅ (N site)", "r²SCAN": 3.39, "PBEsol": 3.37, "RPBE": 2.87, "optB86b-vdW": 3.38}, {"member": "Ta₅N₆ (N site)", "note": "Its own record lists a doubt.", "r²SCAN": 3.4, "PBEsol": 3.62, "RPBE": 3.0, "optB86b-vdW": 3.54}, {"member": "ordered Ta₄N₃ (N site)", "note": "Its own record lists a doubt.", "r²SCAN": 6.09, "PBEsol": 5.74, "RPBE": 4.92, "optB86b-vdW": 5.6}, {"member": "ordered TiTaN₂ (N site)", "r²SCAN": 5.63, "PBEsol": 5.46, "RPBE": 4.63, "optB86b-vdW": 5.3}, {"member": "ε-TaN (N site)", "note": "Its own record lists a doubt.", "r²SCAN": 7.0, "PBEsol": 6.37, "RPBE": 5.68, "optB86b-vdW": 6.31}, {"member": "θ-TaN (N site)", "note": "Its own record lists a doubt.", "r²SCAN": 9.74, "PBEsol": 9.05, "RPBE": 8.25, "optB86b-vdW": 8.94}, {"member": "NbO-type WN (N site)", "r²SCAN": 2.53, "PBEsol": 2.66, "RPBE": 2.15, "optB86b-vdW": 2.7}, {"member": "tetragonal W₂N (N site)", "note": "Its own record lists a doubt.", "r²SCAN": 5.09, "PBEsol": 4.52, "RPBE": 3.73, "optB86b-vdW": 4.43}], "agreement": {"margin": 0.05, "PBEsol against r²SCAN": {"on_each_member's_sign": {"agree": 23, "disagree": 0}, "on_each_pair's_order": {"agree": 242, "disagree": 4, "too_close_to_tell": 7}, "mean_difference": -0.458, "mean_absolute_difference_as_percent_of_the_mean_size": 7.6, "mean_absolute_difference_in_changes_between_members_as_percent_of_their_mean_size": 17.5}, "RPBE against r²SCAN": {"on_each_member's_sign": {"agree": 23, "disagree": 0}, "on_each_pair's_order": {"agree": 243, "disagree": 4, "too_close_to_tell": 6}, "mean_difference": -1.17, "mean_absolute_difference_as_percent_of_the_mean_size": 18.3, "mean_absolute_difference_in_changes_between_members_as_percent_of_their_mean_size": 17.8}, "optB86b-vdW against r²SCAN": {"on_each_member's_sign": {"agree": 23, "disagree": 0}, "on_each_pair's_order": {"agree": 243, "disagree": 2, "too_close_to_tell": 8}, "mean_difference": -0.552, "mean_absolute_difference_as_percent_of_the_mean_size": 9.1, "mean_absolute_difference_in_changes_between_members_as_percent_of_their_mean_size": 16.5}}}, {"quantity": "the migration barrier of the guest and a vacancy as a pair, along the easiest direction, in eV", "methods_and_checks": ["Calculated in the DFT code at 0 K, at r²SCAN's structures, which began from a learned potential's search. The other methods are single points. In compounds, activation energies were on average 51% off the measured ones, and 9 of 10 were too high. That misses our mark for the values."], "members": [{"member": "TiN (N site)", "r²SCAN": 2.5, "PBEsol": 2.35, "RPBE": 2.1, "optB86b-vdW": 2.42}, {"member": "ordered TiAlN₂ (N site)", "note": "Its own record lists a doubt.", "r²SCAN": 3.54, "PBEsol": 3.2, "RPBE": 3.02, "optB86b-vdW": 3.26}, {"member": "hexagonal VN (N site)", "note": "A host atom's hop limits the path, and atoms can take wrong sites well under its top. Cycles with two host atoms on wrong sites weren't tried, so the barrier is an upper bound. Its own record lists a doubt.", "r²SCAN": 3.57, "PBEsol": 3.39, "RPBE": 3.18, "optB86b-vdW": 3.34}, {"member": "ZrN (N site)", "r²SCAN": 2.81, "PBEsol": 2.7, "RPBE": 2.49, "optB86b-vdW": 2.76}, {"member": "hexagonal NbN (N site)", "r²SCAN": 3.58, "PBEsol": 3.22, "RPBE": 3.12, "optB86b-vdW": 3.25}, {"member": "HfN (N site)", "r²SCAN": 2.73, "PBEsol": 2.71, "RPBE": 2.44, "optB86b-vdW": 2.74}, {"member": "ordered TiTaN₂ (N site)", "r²SCAN": 2.34, "PBEsol": 2.14, "RPBE": 2.0, "optB86b-vdW": 2.23}, {"member": "θ-TaN (N site)", "note": "Its own record lists a doubt.", "r²SCAN": 4.37, "PBEsol": 3.89, "RPBE": 3.82, "optB86b-vdW": 3.93}], "agreement": {"margin": 0.05, "PBEsol against r²SCAN": {"on_each_member's_sign": {"agree": 8, "disagree": 0}, "on_each_pair's_order": {"agree": 24, "disagree": 0, "too_close_to_tell": 4}, "mean_difference": -0.23, "mean_absolute_difference_as_percent_of_the_mean_size": 7.2, "mean_absolute_difference_in_changes_between_members_as_percent_of_their_mean_size": 22.1}, "RPBE against r²SCAN": {"on_each_member's_sign": {"agree": 8, "disagree": 0}, "on_each_pair's_order": {"agree": 24, "disagree": 0, "too_close_to_tell": 4}, "mean_difference": -0.409, "mean_absolute_difference_as_percent_of_the_mean_size": 12.9, "mean_absolute_difference_in_changes_between_members_as_percent_of_their_mean_size": 14.0}, "optB86b-vdW against r²SCAN": {"on_each_member's_sign": {"agree": 8, "disagree": 0}, "on_each_pair's_order": {"agree": 24, "disagree": 0, "too_close_to_tell": 4}, "mean_difference": -0.189, "mean_absolute_difference_as_percent_of_the_mean_size": 6.0, "mean_absolute_difference_in_changes_between_members_as_percent_of_their_mean_size": 23.1}}}, {"quantity": "the activation energy at a fixed concentration of vacancies, in eV", "methods_and_checks": ["Calculated in the DFT code at 0 K, at r²SCAN's structures, which began from a learned potential's search. The other methods are single points. In compounds, activation energies were on average 51% off the measured ones, and 9 of 10 were too high. That misses our mark for the values."], "members": [{"member": "TiN (N site)", "r²SCAN": 2.46, "PBEsol": 2.33, "RPBE": 2.08, "optB86b-vdW": 2.4}, {"member": "ordered TiAlN₂ (N site)", "note": "Its own record lists a doubt.", "r²SCAN": 2.31, "PBEsol": 2.27, "RPBE": 2.04, "optB86b-vdW": 2.26}, {"member": "hexagonal VN (N site)", "note": "A host atom's hop limits the path, and atoms can take wrong sites well under its top. Cycles with two host atoms on wrong sites weren't tried, so the barrier is an upper bound. Its own record lists a doubt.", "r²SCAN": 1.92, "PBEsol": 1.87, "RPBE": 1.77, "optB86b-vdW": 1.86}, {"member": "ZrN (N site)", "r²SCAN": 2.79, "PBEsol": 2.69, "RPBE": 2.47, "optB86b-vdW": 2.74}, {"member": "hexagonal NbN (N site)", "r²SCAN": 1.53, "PBEsol": 1.19, "RPBE": 1.16, "optB86b-vdW": 1.27}, {"member": "HfN (N site)", "r²SCAN": 2.7, "PBEsol": 2.64, "RPBE": 2.38, "optB86b-vdW": 2.66}, {"member": "ordered TiTaN₂ (N site)", "r²SCAN": 2.3, "PBEsol": 1.64, "RPBE": 1.73, "optB86b-vdW": 1.85}, {"member": "θ-TaN (N site)", "note": "Its own record lists a doubt.", "r²SCAN": 1.71, "PBEsol": 1.41, "RPBE": 1.34, "optB86b-vdW": 1.48}], "agreement": {"margin": 0.05, "PBEsol against r²SCAN": {"on_each_member's_sign": {"agree": 8, "disagree": 0}, "on_each_pair's_order": {"agree": 25, "disagree": 1, "too_close_to_tell": 2}, "mean_difference": -0.21, "mean_absolute_difference_as_percent_of_the_mean_size": 9.5, "mean_absolute_difference_in_changes_between_members_as_percent_of_their_mean_size": 42.5}, "RPBE against r²SCAN": {"on_each_member's_sign": {"agree": 8, "disagree": 0}, "on_each_pair's_order": {"agree": 25, "disagree": 0, "too_close_to_tell": 3}, "mean_difference": -0.344, "mean_absolute_difference_as_percent_of_the_mean_size": 15.5, "mean_absolute_difference_in_changes_between_members_as_percent_of_their_mean_size": 24.0}, "optB86b-vdW against r²SCAN": {"on_each_member's_sign": {"agree": 8, "disagree": 0}, "on_each_pair's_order": {"agree": 26, "disagree": 0, "too_close_to_tell": 2}, "mean_difference": -0.15, "mean_absolute_difference_as_percent_of_the_mean_size": 6.8, "mean_absolute_difference_in_changes_between_members_as_percent_of_their_mean_size": 29.0}}}, {"quantity": "the binding energy of the lowest pair of the guest and a vacancy, positive where they attract, in eV", "methods_and_checks": ["Calculated in the DFT code at 0 K, at r²SCAN's structures, which began from a learned potential's search. The other methods are single points. In compounds, activation energies were on average 51% off the measured ones, and 9 of 10 were too high. That misses our mark for the values."], "members": [{"member": "TiN (N site)", "r²SCAN": 0.04, "PBEsol": 0.02, "RPBE": 0.02, "optB86b-vdW": 0.02}, {"member": "ordered TiAlN₂ (N site)", "note": "Its own record lists a doubt.", "r²SCAN": 1.23, "PBEsol": 0.92, "RPBE": 0.98, "optB86b-vdW": 1.0}, {"member": "hexagonal VN (N site)", "note": "A host atom's hop limits the path, and atoms can take wrong sites well under its top. Cycles with two host atoms on wrong sites weren't tried, so the barrier is an upper bound. Its own record lists a doubt.", "r²SCAN": 1.65, "PBEsol": 1.53, "RPBE": 1.4, "optB86b-vdW": 1.48}, {"member": "ZrN (N site)", "r²SCAN": 0.02, "PBEsol": 0.01, "RPBE": 0.02, "optB86b-vdW": 0.02}, {"member": "hexagonal NbN (N site)", "r²SCAN": 2.05, "PBEsol": 2.03, "RPBE": 1.96, "optB86b-vdW": 1.98}, {"member": "HfN (N site)", "r²SCAN": 0.03, "PBEsol": 0.07, "RPBE": 0.06, "optB86b-vdW": 0.07}, {"member": "ordered TiTaN₂ (N site)", "r²SCAN": 0.05, "PBEsol": 0.5, "RPBE": 0.27, "optB86b-vdW": 0.38}, {"member": "θ-TaN (N site)", "note": "Its own record lists a doubt.", "r²SCAN": 2.67, "PBEsol": 2.48, "RPBE": 2.48, "optB86b-vdW": 2.45}], "agreement": {"margin": 0.05, "PBEsol against r²SCAN": {"on_each_member's_sign": {"agree": 4, "disagree": 0, "too_close_to_tell": 4}, "on_each_pair's_order": {"agree": 22, "disagree": 0, "too_close_to_tell": 6}, "mean_difference": -0.0225, "mean_absolute_difference_as_percent_of_the_mean_size": 15.0, "mean_absolute_difference_in_changes_between_members_as_percent_of_their_mean_size": 19.6}, "RPBE against r²SCAN": {"on_each_member's_sign": {"agree": 4, "disagree": 0, "too_close_to_tell": 4}, "on_each_pair's_order": {"agree": 22, "disagree": 0, "too_close_to_tell": 6}, "mean_difference": -0.0687, "mean_absolute_difference_as_percent_of_the_mean_size": 13.6, "mean_absolute_difference_in_changes_between_members_as_percent_of_their_mean_size": 15.4}, "optB86b-vdW against r²SCAN": {"on_each_member's_sign": {"agree": 4, "disagree": 0, "too_close_to_tell": 4}, "on_each_pair's_order": {"agree": 22, "disagree": 0, "too_close_to_tell": 6}, "mean_difference": -0.0425, "mean_absolute_difference_as_percent_of_the_mean_size": 14.0, "mean_absolute_difference_in_changes_between_members_as_percent_of_their_mean_size": 16.7}}}]}